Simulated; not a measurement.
{"formula": "Sr2TaN3", "space_group": "C2/c", "property": "orbital make-up of the electronic states", "method": {"name": "r²SCAN, with Löwdin's projections of the states", "program": "our DFT code", "known_error": "In our tests on 61 crystals, our DFT code and VASP agreed within 0.05 eV on a centre and 1 point on a share nine times in ten, but another choice of orbitals often changes a share by 10 to 60% of itself, and typically moves a centre by 0.1 eV, or by 0.3 for an early metal's d and 0.7 for a metal's p."}, "notes": ["Our DFT code projects the states on free atoms' orbitals, made orthogonal by Löwdin's method, and our own script averages over energy, so counts and shares are approximate.", "A shell's centre is the mean energy of the middle 80% of its filled states, over all its element's atoms, and its marks are the means around their 10% and 90% points. Its count includes its share of the bonds, so a formally empty shell has one too.", "What a shell has below the lowest energy that is counted, as in the 2s bands of N, O and F, is left out, so its count can be short.", "Energies are from the valence-band top, and states are counted down to −12 eV. A shell may have gaps between its marks, so its centre is a mean and needn't be a level. Weight in a distant band can pull a mark far out, and the centre too.", "The shares of the highest filled and the lowest empty state are means over any states that are degenerate with them. Those within 0.3 eV can differ, since a flatter band nearby can outweigh that state.", "The rest of the states lies in shells that aren't named, such as most elements' outer s, or in no orbital, as between the atoms. Most metals' empty p shells aren't projected on, so their neighbours' counts and shares take in part of that weight.", "The empty d shell of Sr is projected on for the shares, and not for the counts.", "The d shell of Sr is wide enough to take in part of the neighbours' states, so its weight in the filled states can be too high.", "These states are calculated without spin–orbit coupling, which would split Ta 5d.", "The remaining notes are on the crystal's structure and ground state.", "The gap in r²SCAN is typically 20 to 30% too narrow, by our tests."], "values": {"filled_shells": {"Ta 5d": {"electrons_per_atom": 3.1, "centre_eV": -2.71, "lower_mark_eV": -4.5, "upper_mark_eV": -1.4}, "N 2p": {"electrons_per_atom": 4.4, "centre_eV": -1.67, "lower_mark_eV": -3.5, "upper_mark_eV": -0.4}}, "shares_within_0.3_eV_of_the_valence_band_top_percent": {"N 2p": 86, "Sr 4d": 8, "Ta 5d": 1, "the rest": 4}, "shares_within_0.3_eV_of_the_conduction_band_bottom_percent": {"Sr 4d": 45, "Ta 5d": 36, "N 2p": 10, "the rest": 8}, "shares_of_the_highest_filled_state_percent": {"N 2p": 92, "Sr 4d": 3, "Ta 5d": 1, "the rest": 3}, "shares_of_the_lowest_empty_state_percent": {"Sr 4d": 64, "Ta 5d": 25, "N 2p": 7, "the rest": 3}}, "structure": {"cell": {"a": 6.014, "b": 11.276, "c": 12.593, "beta": 92.23}, "sites": [["Sr", "8f", 0.2309, 0.116, 0.4234], ["Sr", "8f", 0.2445, 0.2013, 0.8594], ["Ta", "8f", 0.2347, 0.4982, 0.3364], ["N", "4e", 0, 0.5822, 0.25], ["N", "4e", 0, 0.9999, 0.25], ["N", "8f", 0.1714, 0.3373, 0.3745], ["N", "8f", 0.2117, 0.0934, 0.0411]], "relaxed_in": "r²SCAN", "starting_structure": "a measured one from the Crystallography Open Database"}, "ground_state": {"method": "r²SCAN", "program": "our DFT code", "energy_above_hull_meV_per_atom": 0, "magnetic_order": "none"}, "notes_on_the_results": {"notes": ["The remaining notes are on the crystal's structure and ground state.", "An estimate puts this formula's other structure higher. It rests on a stored DFT result in our DFT code's r²SCAN+rVV10, shifted by a fit to the scale of our DFT code's r²SCAN. Only the shift depends on a structure that a learned potential relaxed."]}, "run_times": {"this_property": ["Our DFT code, r²SCAN single point with density of states, 2 runs (24 atoms, 75 k-points, 605-point k-mesh for the density of states): 51 to 54 s each on 16 vCPUs (AMD EPYC).", "Of these, the runs added for the analysis of the shells (methods run: r²SCAN) used 14 vCPU-minutes.", "Of these, the runs added for the analysis of the band edges (methods run: r²SCAN) used 14 vCPU-minutes.", "A calculation may also rest on runs that weren't added for it."]}}